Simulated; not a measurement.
{"formula": "C6H14ClEuN10O7", "space_group": "P-1", "property": "altermagnetism and spin splitting", "method": {"name": "r²SCAN+rVV10", "program": "dft", "known_error": "Its classing of a given order agreed with a second analysis for all 137 antiferromagnets in our tests, so it is as sure as the calculated order and structure."}, "notes": ["These values belong to the calculated collinear order, which may well not be the real one, and another order would have others.", "The remaining notes are on the crystal's structure and ground state.", "r²SCAN puts Eu's filled 4f levels too high, which narrows the gap of a compound of divalent Eu or closes it, and its volume can be 5% too small. It also binds trivalent Eu too weakly, by about 0.6 eV for each Eu atom beyond its usual error, in our test against measurement.", "Beside the open 4f shell of trivalent Ce, Eu or Yb, the gap in r²SCAN+rVV10 usually opens at the 4f levels, and was 4 to 8 times too narrow in our tests on five oxides.", "r²SCAN+rVV10 can choose the wrong magnetic order, or give one to a crystal that really has none."], "caution": "The crystal's structure or ground state is in some doubt; see the notes after the results.", "structure": {"cell": {"a": 9.077, "b": 10.039, "c": 9.875, "alpha": 61.51, "beta": 76.56, "gamma": 86.47}, "sites": [["Eu", "2i", 0.1516, 0.1177, 0.0344], ["C", "2i", 0.0841, 0.2303, 0.722], ["C", "2i", 0.1074, 0.2738, 0.5478], ["C", "2i", 0.2273, 0.84, 0.9235], ["C", "2i", 0.2486, 0.5204, 0.8998], ["C", "2i", 0.3604, 0.7467, 0.8997], ["C", "2i", 0.3652, 0.4093, 0.4256], ["O", "2i", 0.0011, 0.1128, 0.8217], ["O", "2i", 0.0604, 0.1096, 0.2926], ["O", "2i", 0.0968, 0.7913, 0.9402], ["O", "2i", 0.1535, 0.3067, 0.76], ["O", "2i", 0.2635, 0.9602, 0.9203], ["O", "2i", 0.3168, 0.9446, 0.2087], ["O", "2i", 0.4185, 0.1938, 0.9], ["N", "2i", 0.1663, 0.5463, 0.3874], ["N", "2i", 0.2161, 0.5877, 0.7559], ["N", "2i", 0.2125, 0.4033, 0.4485], ["N", "2i", 0.2293, 0.3731, 0.0046], ["N", "2i", 0.2876, 0.3556, 0.1263], ["N", "2i", 0.287, 0.6335, 0.3298], ["N", "2i", 0.3167, 0.5895, 0.9591], ["N", "2i", 0.3383, 0.483, 0.1019], ["N", "2i", 0.4132, 0.5551, 0.3508], ["N", "2i", 0.4495, 0.2884, 0.4741], ["H", "2i", -0.0005, 0.2993, 0.5132], ["H", "2i", 0.0459, 0.9195, 0.6512], ["H", "2i", 0.1228, 0.0698, 0.3705], ["H", "2i", 0.1518, 0.1773, 0.5319], ["H", "2i", 0.1615, 0.5179, 0.7333], ["H", "2i", 0.1873, 0.6973, 0.7126], ["H", "2i", 0.321, 0.9533, 0.3024], ["H", "2i", 0.2944, 0.8348, 0.2494], ["H", "2i", 0.4125, 0.7985, 0.7729], ["H", "2i", 0.4517, 0.292, 0.8046], ["H", "2i", 0.4445, 0.7509, 0.9605], ["H", "2i", 0.4077, 0.1867, 0.4964], ["H", "2i", 0.4717, 0.1178, 0.8763], ["H", "2i", 0.437, 0.6904, 0.5681], ["Cl", "2i", 0.2802, 0.9624, 0.5211]], "relaxed_in": "r²SCAN+rVV10", "starting_structure": "a measured one from the Crystallography Open Database"}, "values": {"is_altermagnet": false, "largest_spin_moment_within_a_sphere_μB": 6.0}, "ground_state": {"method": "r²SCAN+rVV10", "program": "dft", "energy_above_hull_meV_per_atom": 187, "magnetic_order": "antiferromagnetic"}, "notes_on_the_results": {"notes": ["In the calculated order, spins are opposed in all of the Eu–Eu pairs at 4.10 Å. The real crystal's pattern can be another.", "It isn't an altermagnet, since an inversion takes one spin's atoms to the other's, which makes the two spins' bands the same at every k-point. None of the orders that were searched is one.", "The remaining notes are on the crystal's structure and ground state.", "Its volume ends 6% smaller than in the measured structure from which it began. The calculation leaves out thermal and zero-point expansion.", "Its Eu has a moment of about 6 μB, which marks it as trivalent, or nearly so. The real trivalent ion has no moment in its ground state, since its orbital moment, which is left out here, cancels its spin. r²SCAN+rVV10 also puts its one empty majority-spin 4f level at or just above the Fermi level, which closes any real gap or makes it far too narrow."]}}